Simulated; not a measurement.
{"formula": "CuGaO2", "space_group": "R-3m", "property": "the electronic and static permittivities, Born charges and optical vibrations at Γ", "method": {"name": "the dielectric response, starting from the crystal as relaxed in r²SCAN+D4", "program": "our DFT code", "run_in": "r²SCAN+D4", "as_run": ["Our DFT code calculated the response to a field by perturbation theory in r²SCAN, and the vibrations at Γ from displacements in r²SCAN+D4, for the relaxed crystal."], "by_quantity": ["birefringence: r²SCAN, of the electrons alone, at long wavelengths; in size", "electronic permittivity: r²SCAN", "refractive index: r²SCAN, of the electrons alone, at long wavelengths"], "in_general": "Perturbation theory gives the electronic permittivity and, except in most magnets, the Born charges. Where it can't take the ground state's functional, another stands in. Harmonic vibrations give the ions' part. Against measurements, r²SCAN's electronic permittivity was typically 5% off (HSE06's 2%), at worst 31% high or 66% low, and the top frequency 3%. Across 120 crystals, r²SCAN's static permittivity was typically 4% off below 20, and 21% above. Our DFT code gives the electrons' response and force constants. A repeat uses VASP. Our own scripts take slopes where runs give only forces or Berry phases, impose symmetry and sum rules, find the modes, and apply Gonze and Lee's formulas."}, "notes": ["Our DFT code calculated the response to a field by perturbation theory in r²SCAN, and the vibrations at Γ from displacements in r²SCAN+D4, for the relaxed crystal."], "values": {"electronic_permittivity": "5.49 (in r²SCAN)", "static_permittivity": 9.8, "refractive_index": "2.342 (in r²SCAN)", "birefringence": "0.314 (in r²SCAN)", "lowest_optical_vibration_at_Γ_in_cm⁻¹": 133, "highest_vibration_at_Γ_without_the_longitudinal_shift_in_cm⁻¹": 733, "highest_vibration_at_Γ_with_the_longitudinal_shift_in_cm⁻¹": 764}, "structure": {"cell": {"a": 2.954, "c": 17.121}, "sites": [["Cu", "3a", 0, 0, 0], ["Ga", "3b", 0, 0, 0.5], ["O", "6c", 0, 0, 0.1078]], "relaxed_in": "r²SCAN+D4", "starting_structure": "a calculated one from the Materials Project"}, "notes_on_the_results": {"notes": ["Electronic permittivity ε∞, with the ions held: 5.96 in the plane of a and b and 4.53 along c, with a mean of 5.49. Well below the gap and above the vibrations, the mean gives a refractive index of 2.342, and the birefringence is 0.314, with the lower index for a field along c.", "Born charges in e, as means over directions: Cu +1.01 (principal values +0.72, +0.72 and +1.59), Ga +3.21 (principal values +2.81, +3.41 and +3.41), O −2.11.", "Static permittivity, with the ions free and the cell held: 11.2 in the plane of a and b and 6.91 along c, with a mean of 9.75. Of the 4.27 that the ions add to the mean, 3.47 comes from the vibration at 393 cm⁻¹ (kinetic energy 75% O and 23% Ga) and 0.69 from that at 630 cm⁻¹ (80% O and 15% Cu). The lowest vibration that adds 0.1 or more is at 353 cm⁻¹ (52% Ga and 47% Cu), and adds 0.10. The polar vibrations' mean frequency, weighted by what each adds and taken over inverse squares, is 413 cm⁻¹.", "Optical vibrations at Γ, without the longitudinal shift, in cm⁻¹: 133* (×2), 353*, 375 (×2), 393* (×2), 630*, 733. Those marked * are infrared-active. The lowest one's kinetic energy is 60% Cu and 34% Ga, and the highest one's 100% O. With the field that a long polar wave brings, the highest frequency in any direction is 764 cm⁻¹, and that vibration's kinetic energy is 81% O and 10% Cu."]}, "run_times": {"this_calculation": ["Our DFT code, r²SCAN+D4 finite-difference Γ-point phonons with their ground state (4 atoms, 432 k-points): 16 s on 4 vCPUs (AMD EPYC).", "Our DFT code, r²SCAN DFPT permittivity and Born charges with their ground state (4 atoms, 432 k-points, 432-point k-mesh for the density and further k-points of its own for the field's response): 8 s on 4 vCPUs (AMD EPYC).", "Together these used 96 vCPU-seconds."]}}